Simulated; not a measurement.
{"formula": "Rb6Au3IBr2", "space_group": "C2/m", "property": "orbital make-up of the electronic states", "method": {"name": "r²SCAN+rVV10, with Löwdin's projections of the states", "program": "our DFT code", "known_error": "In our tests on 61 crystals, our DFT code and VASP agreed within 0.05 eV on a centre and 1 point on a share nine times in ten, but another choice of orbitals often changes a share by 10 to 60% of itself, and typically moves a centre by 0.1 eV, or by 0.3 for an early metal's d and 0.7 for a metal's p."}, "notes": ["Our DFT code projects the states on free atoms' orbitals, made orthogonal by Löwdin's method, and our own script averages over energy, so counts and shares are approximate.", "A shell's centre is the mean energy of the middle 80% of its filled states, over all its element's atoms, and its marks are the means around their 10% and 90% points. Its count includes its share of the bonds, so a formally empty shell has one too.", "Energies are from the valence-band top, and states are counted down to −12 eV, or −17 for Rb 4p, I 5p and Br 4p. A shell may have gaps between its marks, so its centre is a mean and needn't be a level. Weight in a distant band can pull a mark far out, and the centre too.", "The shares of the highest filled and the lowest empty state are means over any states that are degenerate with them. Those within 0.3 eV can differ, since a flatter band nearby can outweigh that state.", "These states are calculated without spin–orbit coupling, which would split Au 5d, Br 4p, I 5p and Rb 4p.", "The remaining notes are on the crystal's structure and ground state.", "In our tests on compounds of Rh, Ir, Pd, Pt or Au with oxygen or a halogen, the gap in r²SCAN+rVV10 was typically 30 to 50% narrower than HSE06's, which may itself be too wide."], "caution": "Some of these results are doubtful; see the notes after them.", "values": {"filled_shells": {"Rb 4p": {"electrons_per_atom": 6.0, "centre_eV": -9.81, "lower_mark_eV": -9.9, "upper_mark_eV": -9.7}, "Au 5d": {"electrons_per_atom": 10.0, "centre_eV": -1.07, "lower_mark_eV": -1.2, "upper_mark_eV": -1.0}, "I 5p": {"electrons_per_atom": 5.7, "centre_eV": -1.0, "lower_mark_eV": -1.4, "upper_mark_eV": -0.6}, "Br 4p": {"electrons_per_atom": 5.8, "centre_eV": -1.47, "lower_mark_eV": -1.7, "upper_mark_eV": -1.1}}, "shares_within_0.3_eV_of_the_valence_band_top_percent": {"I 5p": 3, "Br 4p": 2, "Au 5d": 2, "the rest": 93}, "shares_within_0.3_eV_of_the_conduction_band_bottom_percent": {"Br 4p": 1, "I 5p": 1, "the rest": 98}, "shares_of_the_highest_filled_state_percent": {"Au 5d": 1, "the rest": 99}, "shares_of_the_lowest_empty_state_percent": {"the rest": 100}}, "structure": {"cell": {"a": 21.398, "b": 4.886, "c": 9.842, "beta": 103.72}, "sites": [["Rb", "4i", 0.1673, 0, 0.0817], ["Rb", "4i", 0.1719, 0, 0.5893], ["Rb", "4i", 0.4972, 0, 0.2367], ["Au", "2a", 0, 0, 0], ["Au", "4i", 0.3364, 0, 0.6687], ["I", "2c", 0, 0, 0.5], ["Br", "4i", 0.3319, 0, 0.1644]], "relaxed_in": "r²SCAN+rVV10", "starting_structure": "a calculated one from the Alexandria database"}, "ground_state": {"method": "r²SCAN+rVV10", "program": "our DFT code", "energy_above_hull_meV_per_atom": 65, "magnetic_order": "none"}, "notes_on_the_results": {"notes": ["The highest energy at which Rb 4p holds most of the states is −9.58 eV, and the next band begins 7.70 eV above that.", "The rest of the states lies in shells that aren't named, such as most elements' outer s, or in no orbital, as between the atoms. At the valence-band top and conduction-band bottom it is so large that the named shells are a poor description. Most metals' empty p shells aren't projected on, so their neighbours' counts and shares take in part of that weight."]}, "run_times": {"this_property": ["Our DFT code, r²SCAN+rVV10 single point with density of states (12 atoms, 108 k-points, 864-point k-mesh for the density of states): 62 s on 16 vCPUs (AMD EPYC)."]}}